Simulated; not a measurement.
{"formula": "CaTi2O5", "space_group": "Pbam", "property": "point defect", "of": {"defect": "Li on Ca's site"}, "method": {"name": "r²SCAN supercell at one k-point, searched from several starting structures in PBEsol, relaxed in VASP, given its energies by single points in our DFT code, corrected for its size, and set against HSE06's band edges", "program": "VASP 6.6.1 for the supercells' structures, with our DFT code for their energies, our DFT code for the band edges and the permittivity, and pydefect 0.10.1 for the correction", "known_error": "Twenty-four acceptors' levels were 0.26 eV from measured ones on average, and mostly too deep, and localised holes were up to 0.8 eV too deep; formation energies were 0.5 eV off for Schottky and Frenkel pairs, nearly all in halides, and a like calculation of neutral oxygen vacancies was 0.8 eV off. All those tests but the oxygen vacancies' had VASP's energies for the supercells, and not our DFT code's. The cells weren't relaxed again in our DFT code, which would usually change the energies only slightly. A capture's relaxation and emission peak are more sensitive to that."}, "notes": ["Charges from +3 to −1 were calculated, in a supercell of 64 atoms whose images lie 9.6 Å apart. There, at one mean-value k-point, away from Γ, VASP relaxed 20 defect structures with PBEsol, and then, with r²SCAN, the best at each charge that the defect held. A relaxation stops, often at its first step in the second functional, once it is predicted to gain under 4 meV more in the first or 8 meV in the second, and that gain is counted. One that runs out of steps may have up to 50 meV left. The size correction (after Kumagai and Oba) uses a static permittivity of 15 to 44 by axis.", "The remaining notes are on the crystal's structure and ground state.", "In a wide-gap oxide of Ti, V, Nb, Ta, Mo or W, the gap in r²SCAN is typically 0 to 15% below the measured edge of absorption, by our tests."], "caution": "Some of these results are doubtful; see the notes after them.", "values": {"host_band_gap_eV": 4.29, "stable_charges": null, "transition_levels": [{"charges": "+3/0", "above_valence_band_eV": null, "below_conduction_band_eV": null}, {"charges": "0/-1", "above_valence_band_eV": null, "below_conduction_band_eV": null}], "formation_energy_with_fermi_level_at_valence_band_top_eV": {"+3": null, "+2": null, "+1": null, "0": 2.17, "-1": 3.29}, "formation_energy_with_fermi_level_in_mid_gap_eV": 1.14, "growth_for_these_energies": {"favours_the_defect": "most", "chemical_potentials_from_elements_at_0_K_eV": {"Li": -3.07, "Ca": -6.21}, "in_equilibrium_with": ["O₂ gas at 1000 K and 1 bar", "solid TiO₂ from the Materials Project", "solid Li₂TiO₃ from the Materials Project"]}, "unpaired_electrons": {"+3": null, "0": 1, "-1": 0}, "capture_of_a_carrier": {"charge_before": 0, "captures": "electron", "zero_phonon_line_eV": 3.18, "relaxation_energy_eV": 1.58, "mean_phonon_energy_meV": 64, "huang_rhys_factor": 24.8, "classical_barrier_to_nonradiative_capture_eV": 0.4, "emission_peak_if_radiative_eV": 1.59, "emission_width_at_300_K_eV": 0.82}}, "structure": {"cell": {"a": 7.559, "b": 8.531, "c": 5.854}, "sites": [["Ca", "4g", 0.1362, 0.3353, 0], ["Ti", "4e", 0, 0, 0.2407], ["Ti", "4h", 0.1152, 0.6424, 0.5], ["O", "4f", 0, 0.5, 0.2871], ["O", "4g", 0.1566, 0.0564, 0], ["O", "4h", 0.1585, 0.0742, 0.5], ["O", "8i", 0.1046, 0.7946, 0.2606]], "relaxed_in": "r²SCAN", "starting_structure": "a guess, made by putting other elements into another crystal's structure, and relaxing or resizing it with learned potentials"}, "ground_state": {"method": "r²SCAN", "program": "our DFT code", "energy_above_hull_meV_per_atom": 0, "magnetic_order": "none"}, "notes_on_the_results": {"notes": ["Aligned by the mean electrostatic potential, HSE06's valence-band top lies 0.66 eV below r²SCAN's, and its conduction-band bottom 0.56 eV above r²SCAN's, whose gap is 3.07 eV with the supercell's settings. Unless it is said below, a deep level stays put while those edges move, so its depth changes by that edge's shift.", "The formation energies and levels are from single points in our DFT code with r²SCAN, at the same k-point, on the structures that VASP relaxed: the perfect cell's and the defect's at charges of +3, +2, +1 and −1, and also as the trapped hole distorts it. The elements' energies are our DFT code's too, as the chemical potentials are. The structures, the spins, the orbitals that decide which states count and the relaxation that follows a capture are VASP's. So are r²SCAN's own gap and band edges above, and the energy by which the perfect crystal traps a carrier, which therefore compares only roughly with the energies here.", "At the level (0/−1) the hole is localised on a pair of O that were 2.47 Å apart. Its energy is taken from the orbital that it empties, in the distorted cell with that orbital filled, since r²SCAN would spread it out, and moves with the valence-band top from r²SCAN to HSE06.", "At a charge of −1, it has 4 O at 1.98 to 2.34 Å, where Ca had 8 O at 2.38 to 2.62 Å (of which 4 O are now 3.10 to 3.27 Å away), and lies 0.8 Å off the site. At a charge of +3, it has 4 O at 1.91 to 2.07 Å, where Ca had 8 O at 2.38 to 2.62 Å (of which 4 O are now 2.75 to 2.98 Å away), and lies 0.7 Å off the site, and one O atom has moved 1.9 Å off its site, and two O have formed a bond of 1.47 Å. At a charge of 0 the defect has the localised hole. It is shared by two O, which close from 2.47 to 2.16 Å and hold 43% and 38% of its orbital.", "At a charge of +1 it or the atoms near it can rearrange, but the best such structure that was found didn't come out stable: it has 6 O at 2.02 to 2.71 Å, where Ca had 8 O at 2.38 to 2.62 Å (of which 2 O are now 2.78 to 3.40 Å away), and lies 0.5 Å off the site, and one O atom has moved 1.3 Å towards the defect's site, and two O have formed a bond of 1.49 Å.", "At a charge of 0 the defect can capture an electron from the conduction-band bottom, which frees 3.18 eV. The atoms then move, by 2.4 amu^½ Å in mass-weighted distance, and give 1.58 eV to phonons, so the emission peaks at 1.59 eV. Of that relaxation, 0.36 eV is the correction for the cell's size, mostly for the ions' polarisation beyond it. The motion and its forces are only those within the cell. By the forces that set off that motion, the phonons' mean energy is 64 meV, and so the Huang–Rhys factor is 25. That makes the band 0.75 eV wide at half its height in the cold, and 0.82 eV at 300 K. The two states' parabolas cross 0.40 eV up, which is the classical barrier to capture without light. Any error in HSE06's gap passes into these energies. Stiff modes rule the phonons' mean energy, so the Huang–Rhys factor is a lower bound. The electron is taken from its band's edge, though by this method it first traps itself in this crystal, by 0.43 eV, which would lower the zero-phonon line by as much. In our tests in GaN, this method's emission peaks were 0.15 to 0.9 eV too low.", "By this method a hole also traps itself in the perfect crystal, by 0.72 eV, so no more than the rest of its depth binds it to the defect.", "O₂ is taken as no richer than at 1000 K and 1 bar, and all else is at 0 K. With the Fermi level near enough to the valence-band top, or less than 1.00 eV below the conduction-band bottom, its energy is below zero, so it would form until it had pushed the Fermi level back.", "By this method, the last hole at a charge of +3 is bound hardly more deeply, if at all, than one that traps itself in the perfect crystal, which gains 0.72 eV with its self-interaction avoided. So it may belong or pass to the host, and that charge may not be stable. This Li has no valence electron left to give once the defect's charge is −1, so at +3 the further holes are on the host's atoms. Only the nearest neighbours are listed, so longer bonds may be left out. In such a compound of Ti, HSE06's gap may be too wide as well as too narrow, and the levels' depths err with it. The edges' error also passes into the formation energies of charged states, and of those with a shallow or localised carrier.", "With two or more holes, this defect may have a lower structure than the search found, since two O atoms can then bond, and not every pair was tried. So the values that this is likeliest to change aren't given, and the others are for the structures that were found."]}, "run_times": {"this_property": ["Our DFT code, r²SCAN single point (32 atoms, 24 k-points): 18 s on 4 vCPUs (AMD EPYC).", "Our DFT code, HSE06 single point with band energies (32 atoms, 16 k-points, bands at 4 k-points): 3.1 min on 16 vCPUs (AMD EPYC).", "Our DFT code, r²SCAN single point with band energies (32 atoms, 54 k-points, bands at 4 k-points): 24 s on 4 vCPUs (AMD EPYC).", "Our DFT code, r²SCAN DFPT Γ-point phonons, permittivity and Born charges with their ground state (32 atoms, 24 k-points, further k-points of its own for the field's response): 92 s on 16 vCPUs (AMD EPYC).", "pydefect, finite-size charge corrections, 32 runs: 2 to 4 s each on 4 vCPUs, summing to 76 s.", "Our DFT code, r²SCAN single point, 6 runs (64 atoms, 1 k-point): from 9 s to 30 s (spin-polarised, charged cell) on 4 vCPUs (Intel Xeon), summing to 1.9 min.", "Our DFT code, r²SCAN single point with band energies (32 atoms, 54 k-points, bands at 12 k-points): 58 s on 4 vCPUs (Intel Xeon).", "Its runs, timed or not, include those on the perfect crystal, and any on an element, but not those behind its hull of competing phases."]}}